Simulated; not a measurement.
{"formula": "ScAgGe", "space_group": "P-62m", "property": "Bader charges", "method": {"name": "r²SCAN, with Bader's analysis of the density", "program": "our DFT code", "known_error": "In our tests on over 100 crystals, our DFT code's and VASP's mean charges of an element differed by 0.01 e in the median, and by about 0.3 e at most, in perchlorates, where our DFT code's match a calculation with all the electrons."}, "notes": ["Sites are numbered by element in the order of the structure's list, and are given only where an element's atoms differ by 0.05 e or more.", "A Bader charge is not an oxidation state: in a salt it's usually smaller, and in an alloy it also counts how the atoms share the space.", "Our own script averages the atoms' charges, and gives any maximum of the density on a bond between two like atoms of a non-metal or metalloid to those atoms.", "Electrons between the atoms, as in an electride, count as an atom's unless the density has a maximum there."], "structure": {"cell": {"a": 6.886, "c": 4.027}, "sites": [["Sc", "3f", 0.4162, 0, 0], ["Ag", "3g", 0.746, 0, 0.5], ["Ge", "1a", 0, 0, 0], ["Ge", "2d", "1/3", "2/3", 0.5]], "relaxed_in": "r²SCAN", "starting_structure": "a calculated one from the Materials Project"}, "values": {"mean_charges_e": {"Sc": 1.58, "Ag": -0.49, "Ge": -1.09}, "charges_of_unlike_sites_e": {"Ge1": -0.73, "Ge2": -1.27}, "mean_basin_volumes_Å3": {"Sc": 11.9, "Ag": 20.3, "Ge": 22.9}}, "ground_state": {"method": "r²SCAN", "program": "our DFT code", "energy_above_hull_meV_per_atom": 0, "magnetic_order": "none"}, "run_times": {"this_property": ["Our DFT code, r²SCAN single point with Bader charges (9 atoms, 588 k-points): 17 s on 4 vCPUs (AMD EPYC)."]}}